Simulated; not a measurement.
{"formula": "CrTeSe4", "space_group": "P2/m", "property": "surface energy and work function", "of": {"face": "(1 0 0)", "termination": "Se, with Se at 0.11 Å and CrTe at 1.54 Å beneath it as cut"}, "method": {"name": "r²SCAN+rVV10 on a slab", "program": "dft", "known_error": "In our r²SCAN tests on four faces of Fe and Ni, work functions were 0.25 to 1.0 eV too low, and Fe's mean surface energy matched measurement; other magnets' are untested."}, "notes": ["The slab was started in the crystal's magnetic order, and no other was tried at the face.", "The surface stress is rough: in our test on one face of a metal, it went from 0.8 to 1.9 N/m with the mesh and the thickness.", "Layers, chains or molecules can stay where the learned potential left them, with forces under the limit, so the outer atoms' moves are unsure.", "The moments are sizes, for each element's outermost atoms, however deep those lie. Each is within a sphere whose radius is about 0.4 of its atom's shortest bond, so a change in that bond at the face changes the value by that alone.", "The cut breaks no bond between nearest neighbours.", "The slab is bare and stoichiometric. A learned potential (PET-OMat) chose its cut and starting positions, from which r²SCAN+rVV10 relaxed it. A reconstruction may have been missed, and no other thickness was tried.", "The values leave out spin–orbit coupling.", "The remaining notes are on the crystal's structure and ground state.", "Without a U, r²SCAN+rVV10 can turn an insulating sulfide or selenide with moments into a metal, as r²SCAN did GaV₄S₈ in our tests, though most such metals had no gap in HSE06 either.", "r²SCAN+rVV10 can give a metal moments that are too large, or that the real one lacks, and can choose the wrong order."], "caution": "The crystal's structure or ground state is in some doubt; see the notes after the results.", "values": {"surface_energy_J_per_m2": 0.17, "cleavage_energy_meV_per_A2": 21.5, "work_function_eV": 5.72, "tensile_surface_stress_averaged_over_directions_N_per_m": 0.4, "outer_atoms_move_out_from_slab_middle_A": {"Se": 0.01}, "moment_within_spheres_of_topmost_atoms_μB": {"Cr": 2.73}, "their_moment_within_spheres_in_the_crystal_μB": {"Cr": 2.73}}, "structure": {"cell": {"a": 5.856, "b": 3.732, "c": 6.569, "beta": 91.85}, "sites": [["Cr", "1a", 0, 0, 0], ["Te", "1f", 0, 0.5, 0.5], ["Se", "2m", 0.2635, 0, 0.3108], ["Se", "2n", 0.2446, 0.5, 0.8597]], "relaxed_in": "r²SCAN+rVV10", "starting_structure": "a calculated one from the Alexandria database", "slab": {"atoms": 12, "thickness_A": 11.7, "surface_cell": {"a": 3.73, "b": 6.57, "gamma": 90.0}}}, "ground_state": {"method": "r²SCAN+rVV10", "program": "dft", "energy_above_hull_meV_per_atom": 13, "magnetic_order": "ferromagnetic", "kind_of_order_is_decided_in_this_method": false}, "notes_on_the_results": {"notes": ["The remaining notes are on the crystal's structure and ground state.", "The magnetic order is undecided, since the lowest states are too close to rank with confidence."]}, "run_times": {"this_property": ["The learned potential PET-OMat, first guess at the structure, which DFT may not use (6 atoms): 9 s on 4 vCPUs (AMD EPYC).", "The learned potential PET-OMat, screening and relaxations of candidate slabs (at most 96 atoms, 13 faces): 2.3 min on 16 vCPUs (Intel Xeon).", "r²SCAN+rVV10 relaxation in a fixed cell (12 atoms, 60 k-points, spin-polarised, cell with vacuum, 4 steps): 61 s on 16 vCPUs (Intel Xeon).", "r²SCAN+rVV10 single point, 2 runs (spin-polarised): 26 s (12 atoms, 135 k-points, cell with vacuum) and 31 s (6 atoms, 1,620 k-points) on 16 vCPUs (AMD EPYC).", "Together these used 69 vCPU-minutes."]}}